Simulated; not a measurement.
{"formula": "CaFeSn2O6", "space_group": "P4_2/nmc", "property": "band gap", "method": {"name": "HSE06, without phonons or spin–orbit coupling, but for the values that name the coupling", "program": "dft", "known_error": "In our tests on 44 magnetic insulators of 3d metals, HSE06 missed the measured gap, mostly an edge of absorption, by 0.7 eV on average, and was usually too wide."}, "notes": ["The least direct gap is taken within one spin.", "That is with the moments along c, and is only an estimate, since a magnet's band edges may be other states in the two methods.", "The remaining notes are on the crystal's structure and ground state.", "r²SCAN+U can choose the wrong magnetic order, or give one to a crystal that really has none."], "caution": "The crystal's structure or ground state is in some doubt; see the notes after the results.", "values": {"band_gap_eV": 1.44, "gap_type": "between opposite spins", "valence_top_at": "Z", "conduction_bottom_at": "Γ", "least_direct_gap_eV": 1.57, "least_direct_gap_at": "Γ", "band_gap_with_spin_orbit_eV": 1.44, "sizes_of_the_largest_moments_within_atomic_spheres_μB": {"Fe": 3.46}}, "structure": {"origin_choice": 2, "cell": {"a": 7.767, "c": 7.843}, "sites": [["Ca", "4d", 0.25, 0.25, 0.2203], ["Fe", "2a", 0.75, 0.25, 0.75], ["Fe", "2b", 0.75, 0.25, 0.25], ["Sn", "8e", 0, 0, 0], ["O", "8f", 0.0635, 0.9365, 0.25], ["O", "8g", 0.25, 0.0679, 0.9602], ["O", "8g", 0.25, 0.5454, 0.5844]], "relaxed_in": "r²SCAN+U (U = 2.5 eV on Fe)", "starting_structure": "a calculated one from the Open Quantum Materials Database"}, "ground_state": {"method": "r²SCAN+U", "program": "dft", "energy_above_hull_meV_per_atom": 6, "band_gap_eV": 1.04, "band_gap_with_spin_orbit_eV": 1.04, "magnetic_order": "ferromagnetic", "kind_of_order_is_decided_in_this_method": false}, "notes_on_the_results": {"notes": ["The valence top is in the minority spin, and the conduction bottom in the other.", "Spin–orbit coupling doesn't change the gap in r²SCAN+U on this structure, and so is taken not to change HSE06's.", "The remaining notes are on the crystal's structure and ground state.", "The lowest calculated mixture of competing phases rests on the fitted energy of Fe, with which that metal's compounds are usually off by 0.1 eV for each of its atoms, and seldom by over 0.3. Alloys and other metal-rich compounds of Fe are left out in r²SCAN+U, and one of them might lower the mixture.", "The magnetic order is undecided, since the lowest states are too close to rank with confidence.", "The gap depends on the order: in r²SCAN+U and on the same k-points, another state, with opposed spins and no net moment, has a gap that is 0.09 eV wider."]}, "run_times": {"this_property": ["HSE06 single point with band energies, 2 runs (40 atoms, 3×3×3 k-mesh, bands at 5 k-points, spin-polarised): 65 to 72 s each on 32 vCPUs (AMD EPYC).", "PBEsol+U single point, 2 runs (40 atoms, 8 k-points, spin-polarised): 18 to 19 s each on 4 vCPUs (AMD EPYC).", "PBEsol+U search for the lowest filling of the orbitals (40 atoms, 8 k-points, spin-polarised, light settings): 6.8 min on 16 vCPUs (AMD EPYC).", "Together these used 3.1 vCPU-hours."]}}